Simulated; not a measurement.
{"title": "First ligand exchange, on hydroxylated α-Al₂O₃(0001), with 15.3 bridging OH per nm²: Si(OEt)₄ binds at O–H and loses OEt as EtOH", "sort": "first ligand exchange", "process": "Steps of this sort occur in a precursor's half-cycle of atomic layer deposition. These molecules and this surface are one of many combinations that were calculated for comparison, and need not be a working process.", "equation": "O–H* + Si(OEt)₄ → O–Si(OEt)₃* + EtOH", "notation": "A star marks what is bound to the surface. OEt is ethoxo.", "surface": "hydroxylated α-Al₂O₃(0001), with 15.3 bridging OH per nm²", "molecules": ["Si(OEt)₄, tetraethoxysilane (TEOS)", "EtOH, ethanol"], "series": [{"series": "on several surfaces: Si(OEt)₄ binds at X–H and loses OEt as EtOH", "what_changes": "the surface", "here": "hydroxylated α-Al₂O₃(0001), with 15.3 bridging OH per nm²"}, {"series": "on hydroxylated α-Al₂O₃(0001), with 15.3 bridging OH per nm²: M(OEt)₄ binds at O–H and loses OEt as EtOH", "what_changes": "the central atom M", "here": "Si"}, {"series": "on hydroxylated α-Al₂O₃(0001), with 15.3 bridging OH per nm²: SiL₄ binds at O–H and loses L as HL", "what_changes": "the ligand L", "here": "OEt"}, {"series": "on hydroxylated α-Al₂O₃(0001), with 15.3 bridging OH per nm²: a precursor of Si binds at O–H and loses OEt as EtOH", "what_changes": "the rest of the precursor", "here": "Si(OEt)₄"}, {"series": "on hydroxylated α-Al₂O₃(0001), with 15.3 bridging OH per nm²: Si(OEt)₄ loses one OEt after another, the first as it arrives from the gas", "what_changes": "the number of ligands already lost", "here": 0}], "method": {"slab": "The slab was cut from the bulk crystal, with 4 Al–O₃–Al layers, of which the lowest is held. Each outer Al was replaced by three H. Its back is bare and relaxed. The cell has r²SCAN+rVV10's own lattice constants. For this record DFT relaxed all but the 35 held atoms of the slab's 154 (Al₄₉H₂₁O₈₄), in a periodic cell of 12.58 by 12.58 Å at 120° (1.37 nm²) that is 27.5 Å high.", "dft": "Plane-wave PAW DFT in our DFT code, with a cutoff of 540 eV (around which the plane waves fade out), the Γ point alone, Gaussian smearing of 0.01 eV and a dipole correction. Each gas is one molecule in a box, at the same cutoff. Structures were converged on r²SCAN+rVV10's own forces, to 0.03 eV/Å unless a doubt says otherwise, by our optimiser, in which a learned potential only chooses the next point. Each energy is then a single point with a search for lower electronic states, magnetic ones included. The values in HSE06-D3(BJ), rev-vdW-DF2, RPBE and ωB97M-V are such single points on r²SCAN+rVV10's structures, and not those methods' own minima or saddles. RPBE has no dispersion term, so can put a state that dispersion binds, as it does a large adsorbed molecule, far too high.", "search": "Paths were searched with the potential PET-MAD (PET-MAD-S 1.6, learned from r²SCAN without spin), with D3(BJ) added. From 18 choices of reacting atoms it relaxed 280 poses with the bonds half made, tried to climb from 43 of them to saddles, and drove the bonds from 20 other starts, and found 34 paths, repeats included. The choices were of these sorts: at an OH bonded to two Al, with that group's own hydrogen; at an OH bonded to two Al, with the proton of a neighbour, an OH bonded to two Al. A second learned potential made 192 further searches for saddles and relaxed 200 poses of the adsorbed gas. 7 of the lowest paths were then tried in DFT. The record gives one that runs downhill from the gas if there is one, and otherwise the lowest, preferring those without side reactions. Each saddle has a negative curvature in DFT, and was followed down on both sides. A lower path, or another reaction altogether, may exist. Any barrier between the gas and the path's start wasn't searched for in DFT.", "zero_point_terms": "They are harmonic, from the vibrations of 16 atoms at and around the reacting bonds, with all the others held. Each is for r²SCAN+rVV10's own states, and needn't suit a method whose value is between others. None is given for a value whose free molecule isn't wholly among those atoms.", "warnings": "The optimiser's points go through the program's interface for dynamics, which can warn of a trajectory's energy whenever the search jumps to an unrelated structure. A real change of electronic state at a given structure shows against its single point, and is then listed as a doubt."}, "known_errors": ["This sort of step missed our check against measurements. Against 4 measured apparent activation energies, of silanes with silica's OH and of water with Al–CH₃, with zero-point terms added, r²SCAN+rVV10 was off by 0.27 eV on average (31% of their mean size), and too low in 2. On the same structures the error was 0.26 eV (30%) in HSE06-D3(BJ), 0.28 eV (33%) in rev-vdW-DF2, 0.48 eV (56%) in RPBE. Of 5 differences over 0.3 eV between those cases, r²SCAN+rVV10 had the right sign in 3, and was off by 0.45 eV (55%) on average. One reference was measured in supercritical CO₂, and one is our slope through two measured rates. No barrier of a metal precursor, or on a nitride, was checked. As a rough test of energies, one molecule's ligand exchanges in r²SCAN+rVV10 released this share of a whole cycle's measured heat, which includes the film's condensation: 72% for Al₂O₃.", "In 97 random steps of this kind, searched with one potential, a second search with twice the tries found a path more than 0.1 eV lower, or one with no barrier, in 16, where barriers averaged 0.9 eV. Three slower ones hadn't ended, and neither search can find a mechanism that wasn't among its routes.", "On our structures, mostly of non-metals, VASP's single points repeated 133 of r²SCAN+rVV10's barriers to 0.008 eV on average (1% of their mean size), and 159 reaction energies to 0.012 eV (1%). A finer k-mesh moved such values by under 0.01 eV on average (under 1%), and by 0.17 eV at most.", "Energies are electronic ones, extrapolated to no smearing, with no zero-point, thermal or entropy terms and no spin–orbit coupling. They hold for this slab and coverage, and the slab's size wasn't varied for this case."], "doubts": ["Some of these results are doubtful; see the notes after them."], "reacting_bonds": {"site_and_mechanism": "at an OH bonded to two Al, with the proton of a neighbour, an OH bonded to two Al", "bonds_to_form": ["H144–O158", "Si155–O128"], "bonds_to_break": ["O124–H144", "Si155–O158"], "pairs_that_the_search_drew_together": ["H151–O124"], "bonds_free_to_break_or_stay": ["O128–H151"]}, "outcome": "Two saddles were found on the path.", "values": [{"quantity": "barrier", "definition": "The energy of saddle 1 less that of the adsorbed complex. It's the path's largest rise from a minimum to a later saddle. The path itself starts 0.15 eV above the latter, and no barrier between those two was calculated. In RPBE, another of the path's saddles or minima gives a larger value, which is the one given.", "eV": {"r²SCAN+rVV10": 0.88, "HSE06-D3(BJ)": 0.94, "rev-vdW-DF2": 0.86, "RPBE": 1.66, "ωB97M-V": 0.89}, "agreement": "The slab's 4 methods with dispersion span 0.08 eV, or 9% of r²SCAN+rVV10's value.", "zero_point_term_to_add_eV": {"r²SCAN+rVV10": -0.03}}, {"quantity": "saddle's energy from the gas", "definition": "The energy of saddle 1 less that of the reactants apart. It's negative where the saddle lies below the gas's level. In RPBE, another of the path's saddles or minima gives a larger value, which is the one given.", "eV": {"r²SCAN+rVV10": -0.19, "HSE06-D3(BJ)": -0.23, "rev-vdW-DF2": -0.09, "RPBE": 2.02, "ωB97M-V": -0.25}, "agreement": "The slab's 4 methods with dispersion agree on the sign, and span 0.16 eV, or 84% of r²SCAN+rVV10's value. RPBE, without dispersion, has the opposite sign to r²SCAN+rVV10."}, {"quantity": "reverse barrier", "definition": "The energy of saddle 1 less that of the path's end. It's the largest such rise on the way back from the path's end. In RPBE, another of the path's saddles or minima gives a larger value, which is the one given.", "eV": {"r²SCAN+rVV10": 1.36, "HSE06-D3(BJ)": 1.45, "rev-vdW-DF2": 1.3, "RPBE": 1.48, "ωB97M-V": 1.37}, "agreement": "The slab's 4 methods with dispersion span 0.15 eV, or 11% of r²SCAN+rVV10's value.", "zero_point_term_to_add_eV": {"r²SCAN+rVV10": -0.04}}, {"quantity": "largest rise", "definition": "Each method's own largest rise from one state to a later one, between the reactants and the products, among the states that it calculated. In r²SCAN+rVV10 it's from the adsorbed complex to saddle 1.", "eV": {"r²SCAN+rVV10": 0.88, "HSE06-D3(BJ)": 0.94, "rev-vdW-DF2": 0.86, "RPBE": 2.02, "ωB97M-V": 0.89}, "agreement": "The slab's 4 methods with dispersion span 0.08 eV, or 9% of r²SCAN+rVV10's value.", "zero_point_term_to_add_eV": {"r²SCAN+rVV10": -0.03}}, {"quantity": "adsorption energy", "definition": "The energy of the adsorbed complex less that of the reactants apart. It's negative where the gas binds, before it reacts. Only places near the reacting sites were searched.", "eV": {"r²SCAN+rVV10": -1.07, "HSE06-D3(BJ)": -1.17, "rev-vdW-DF2": -0.95, "RPBE": 0.36, "ωB97M-V": -1.14}, "agreement": "The slab's 4 methods with dispersion agree on the sign, and span 0.22 eV, or 21% of r²SCAN+rVV10's value. RPBE, without dispersion, has the opposite sign to r²SCAN+rVV10."}, {"quantity": "reaction energy", "definition": "The energy of the products apart less that of the reactants apart. It's negative where the step releases energy. The surface after was relaxed from this path's end, and may not be in its lowest form.", "eV": {"r²SCAN+rVV10": -0.67, "HSE06-D3(BJ)": -0.85, "rev-vdW-DF2": -0.59, "RPBE": 0.52, "ωB97M-V": -0.76}, "agreement": "The slab's 4 methods with dispersion agree on the sign, and span 0.26 eV, or 39% of r²SCAN+rVV10's value. RPBE, without dispersion, has the opposite sign to r²SCAN+rVV10."}, {"quantity": "reaction energy to the lowest product found", "definition": "The same equation's energy, to the lowest product of a separate search over sites and conformers, which a learned potential proposed and DFT relaxed. No path to that product was calculated. This case's series take this value. Its route or site, before it relaxed: at an OH bonded to two Al, with that group's own hydrogen. In it O114 is bonded to Si155, Al110 and Al100; Si155 is bonded to O114, O174, O182 and O166.", "eV": {"r²SCAN+rVV10": -0.84, "HSE06-D3(BJ)": -1.02, "rev-vdW-DF2": -0.75, "RPBE": 0.4, "ωB97M-V": -0.93}, "agreement": "The slab's 4 methods with dispersion agree on the sign, and span 0.27 eV, or 32% of r²SCAN+rVV10's value. RPBE, without dispersion, has the opposite sign to r²SCAN+rVV10."}, {"quantity": "reaction energy before anything leaves", "definition": "The energy of the path's end less that of the reactants apart.", "eV": {"r²SCAN+rVV10": -1.54, "HSE06-D3(BJ)": -1.69, "rev-vdW-DF2": -1.39, "RPBE": 0.54, "ωB97M-V": -1.62}, "agreement": "The slab's 4 methods with dispersion agree on the sign, and span 0.30 eV, or 19% of r²SCAN+rVV10's value. RPBE, without dispersion, has the opposite sign to r²SCAN+rVV10."}, {"quantity": "desorption energy of what leaves", "definition": "The energy of the products apart less that of the path's end. It includes the surface's relaxation afterwards, and no barrier to it was searched for.", "eV": {"r²SCAN+rVV10": 0.87, "HSE06-D3(BJ)": 0.84, "rev-vdW-DF2": 0.8, "RPBE": -0.01, "ωB97M-V": 0.86}, "agreement": "The slab's 4 methods with dispersion agree on the sign, and span 0.07 eV, or 8% of r²SCAN+rVV10's value."}], "rate_constants": {"about": "log₁₀ of rates in s⁻¹ over one saddle at one site, by harmonic transition-state theory. Each takes its method's energies, and r²SCAN+rVV10's quantum vibrations of the atoms that the zero-point terms cover, with those under 50 cm⁻¹ raised to that. The spread is that of the methods with dispersion. It isn't the whole error, since tunnelling, other paths, anharmonic motion and the other atoms' entropy are left out. None is given where a barrier is too low for the theory, or from a molecule that the method binds by under 3kT. They haven't been checked against measurements, and aren't rates of growth or etching.", "tables": [{"of": "From the adsorbed complex over saddle 1. The molecule can desorb instead, so this doesn't rank gases by how readily they react. In RPBE another saddle or minimum gives a larger rise, so there the step is probably slower.", "rates": [{"celsius": 100, "log10_per_second": {"r²SCAN+rVV10": 1.1, "HSE06-D3(BJ)": 0.4, "rev-vdW-DF2": 1.4, "RPBE": null, "ωB97M-V": 1.0}, "spread_in_decades": 1.0}, {"celsius": 200, "log10_per_second": {"r²SCAN+rVV10": 3.6, "HSE06-D3(BJ)": 3.0, "rev-vdW-DF2": 3.8, "RPBE": null, "ωB97M-V": 3.5}, "spread_in_decades": 0.8}, {"celsius": 300, "log10_per_second": {"r²SCAN+rVV10": 5.2, "HSE06-D3(BJ)": 4.7, "rev-vdW-DF2": 5.4, "RPBE": null, "ωB97M-V": 5.1}, "spread_in_decades": 0.7}, {"celsius": 400, "log10_per_second": {"r²SCAN+rVV10": 6.3, "HSE06-D3(BJ)": 5.9, "rev-vdW-DF2": 6.5, "RPBE": null, "ωB97M-V": 6.3}, "spread_in_decades": 0.6}]}, {"of": "Backwards from the path's end over saddle 1. The molecule can desorb instead, so this doesn't rank gases by how readily they react. In RPBE another saddle or minimum gives a larger rise, so there the step is probably slower.", "rates": [{"celsius": 100, "log10_per_second": {"r²SCAN+rVV10": -5.3, "HSE06-D3(BJ)": -6.6, "rev-vdW-DF2": -4.5, "RPBE": null, "ωB97M-V": -5.5}, "spread_in_decades": 2.1}, {"celsius": 200, "log10_per_second": {"r²SCAN+rVV10": -1.4, "HSE06-D3(BJ)": -2.5, "rev-vdW-DF2": -0.8, "RPBE": null, "ωB97M-V": -1.6}, "spread_in_decades": 1.7}, {"celsius": 300, "log10_per_second": {"r²SCAN+rVV10": 1.1, "HSE06-D3(BJ)": 0.2, "rev-vdW-DF2": 1.6, "RPBE": null, "ωB97M-V": 0.9}, "spread_in_decades": 1.4}, {"celsius": 400, "log10_per_second": {"r²SCAN+rVV10": 2.8, "HSE06-D3(BJ)": 2.1, "rev-vdW-DF2": 3.3, "RPBE": null, "ωB97M-V": 2.7}, "spread_in_decades": 1.2}]}]}, "notes": ["O124–H144 and Si155–O158 parted between intermediate 2 and the path's end, along a rough scan that rose by 0.01 eV at most and stayed below the highest saddle.", "Where two minima follow each other on the path, the saddle between them wasn't located. They can differ in conformation or in bonding."], "states": {"about": "All of these are r²SCAN+rVV10's, unless a key names another method. An atom's number is its place in the cell, and a bonded neighbour is any atom within about 1.3 times the sum of the covalent radii, which at a saddle can be a mere contact. Energies count from the surface before the step, with any arriving gas far away. An imaginary wavenumber is from DFT's curvature along a direction that the optimiser's model gave, so its size is a lower limit. Stiff vibrations are the harmonic ones above 1300 cm⁻¹, of the atoms around the reacting bonds alone. A slab's gap and edges are those of the whole thin slab at its k-points, surface states and underside included, so they aren't the material's own. Where a molecule has no bound empty level, its LUMO is a state of its box. The dipole is the whole cell's, and is positive where its positive end is on top.", "in_order": [{"state": "the surface before the step", "is": "a minimum", "lengths_Å": {"O124–H144": 0.96, "H151–O124": 2.08, "O128–H151": 0.97}, "stiff_vibrations_per_cm": [3613, 3894], "bonded_neighbours_Å": {"O124": "H144 0.96, Al110 1.82, Al103 1.93", "O128": "H151 0.97, Al109 1.82, Al100 1.93", "H144": "O124 0.96", "H151": "O128 0.97"}, "bader_charges_e": {"O124": -1.44, "O128": -1.5, "H144": 0.57, "H151": 0.62}, "gap_eV": {"r²SCAN+rVV10": 5.0, "HSE06-D3(BJ)": 5.69}, "band_edges_from_the_vacuum_eV": {"r²SCAN+rVV10": {"highest_filled": -5.57, "lowest_empty": -0.57}, "HSE06-D3(BJ)": {"highest_filled": -6.32, "lowest_empty": -0.63}}, "dipole_e_Å": 0.84}, {"state": "the arriving gas", "is": "a molecule of SiC₈H₂₀O₄", "lengths_Å": {"Si155–O158": 1.63}, "stiff_vibrations_per_cm": [1397, 1511, 3018, 3058], "bonded_neighbours_Å": {"Si155": "O182 1.63, O174 1.63, O158 1.63, O166 1.63", "O158": "C157 1.43, Si155 1.63"}, "bader_charges_e": {"Si155": 3.32, "O158": -1.42}, "homo_lumo_gap_eV": {"r²SCAN+rVV10": 6.56, "HSE06-D3(BJ)": 7.1}}, {"state": "the adsorbed complex", "is": "a minimum off the path, the lowest that was found with the gas whole, which may lie at another site", "energy_eV": -1.07, "lengths_Å": {"Si155–O158": 1.63, "O166–H141": 1.95, "O166–H135": 2.22}, "stiff_vibrations_per_cm": [1408, 1529, 2990, 3058, 3618, 3896], "bonded_neighbours_Å": {"H135": "O114 0.96", "H141": "O121 0.97", "Si155": "O182 1.62, O174 1.63, O158 1.63, O166 1.64", "O158": "C157 1.44, Si155 1.63", "O166": "C165 1.45, Si155 1.64"}, "bader_charges_e": {"H135": 0.59, "H141": 0.6, "Si155": 3.32, "O158": -1.42, "O166": -1.41, "sum over the atoms from the gas": 0.0}, "gap_eV": {"r²SCAN+rVV10": 4.96, "HSE06-D3(BJ)": 5.58}, "dipole_e_Å": 0.96}, {"state": "the path's start", "is": "a minimum", "energy_eV": -0.92, "lengths_Å": {"H144–O158": 6.1, "Si155–O128": 4.33, "O124–H144": 0.96, "Si155–O158": 1.62, "H151–O124": 2.08, "O128–H151": 0.97}}, {"state": "saddle 1", "is": "a saddle", "energy_eV": -0.19, "lengths_Å": {"H144–O158": 3.56, "Si155–O128": 2.46, "O124–H144": 0.96, "Si155–O158": 1.66, "H151–O124": 2.08, "O128–H151": 0.98}, "angles_deg": {"O124–H144–O158": 121, "Si155–O158–H144": 83, "O158–Si155–O128": 131, "H151–O128–Si155": 98}, "imaginary_wavenumber_per_cm": 137, "stiff_vibrations_per_cm": [1399, 1513, 2987, 3026, 3504, 3877], "bonded_neighbours_Å": {"O124": "H144 0.96, Al110 1.83, Al103 1.95", "O128": "H151 0.98, Al109 1.88, Al100 2.10", "H144": "O124 0.96", "H151": "O128 0.98", "Si155": "O166 1.64, O158 1.66, O174 1.68, O182 1.68", "O158": "C157 1.42, Si155 1.66"}, "bader_charges_e": {"O124": -1.43, "O128": -1.46, "H144": 0.56, "H151": 0.62, "Si155": 3.3, "O158": -1.42}, "gap_eV": {"r²SCAN+rVV10": 4.9, "HSE06-D3(BJ)": 5.51}, "dipole_e_Å": 0.95}, {"state": "intermediate 1", "is": "a minimum", "energy_eV": -0.76, "lengths_Å": {"H144–O158": 2.51, "Si155–O128": 1.77, "O124–H144": 0.96, "Si155–O158": 1.68, "H151–O124": 2.17, "O128–H151": 1.0}, "other_bonds_since_the_reactants": "Al100–O128 parted"}, {"state": "saddle 2", "is": "a saddle", "energy_eV": -0.37, "lengths_Å": {"H144–O158": 2.16, "Si155–O128": 1.72, "O124–H144": 0.97, "Si155–O158": 1.7, "H151–O124": 1.21, "O128–H151": 1.3}, "angles_deg": {"O124–H144–O158": 130, "Si155–O158–H144": 101, "O158–Si155–O128": 111, "H151–O128–Si155": 103}, "imaginary_wavenumber_per_cm": 873, "stiff_vibrations_per_cm": [1388, 1520, 1698, 2985, 3029, 3731], "bonded_neighbours_Å": {"O124": "H144 0.97, H151 1.21, Al110 1.89, Al103 2.18", "O128": "Si155 1.72, Al109 1.96, Al100 2.36", "H144": "O124 0.97", "H151": "O124 1.21", "Si155": "O166 1.68, O158 1.70, O128 1.72, O174 1.77, O182 1.78", "O158": "C157 1.42, Si155 1.70"}, "bader_charges_e": {"O124": -1.37, "O128": -1.6, "H144": 0.61, "H151": 0.64, "Si155": 3.32, "O158": -1.39}, "gap_eV": {"r²SCAN+rVV10": 5.19, "HSE06-D3(BJ)": 5.91}, "dipole_e_Å": 0.62, "other_bonds_since_the_reactants": "Al100–O128 parted"}, {"state": "intermediate 2", "is": "a minimum", "energy_eV": -0.64, "lengths_Å": {"H144–O158": 1.57, "Si155–O128": 1.66, "O124–H144": 1.02, "Si155–O158": 1.76, "H151–O124": 1.01, "O128–H151": 2.27}}, {"state": "the path's end", "is": "a minimum", "energy_eV": -1.54, "lengths_Å": {"H144–O158": 0.99, "Si155–O128": 1.6, "O124–H144": 1.72, "Si155–O158": 4.25, "H151–O124": 0.97, "O128–H151": 2.28}, "stiff_vibrations_per_cm": [1379, 1468, 1487, 2937, 3044, 3283, 3583], "bonded_neighbours_Å": {"O124": "H151 0.97, Al110 1.84, Al103 1.94", "O128": "Si155 1.60, Al109 1.85, Al100 2.11", "H144": "O158 0.99", "H151": "O124 0.97", "Si155": "O128 1.60, O166 1.64, O182 1.64, O174 1.64", "O158": "H144 0.99, C157 1.42"}, "bader_charges_e": {"O124": -1.48, "O128": -1.69, "H144": 0.63, "H151": 0.62, "Si155": 3.32, "O158": -1.19}, "gap_eV": {"r²SCAN+rVV10": 5.02, "HSE06-D3(BJ)": 5.6}, "dipole_e_Å": 0.95}, {"state": "the surface after the step", "is": "a minimum", "lengths_Å": {"Si155–O128": 1.6, "H151–O124": 0.97, "O128–H151": 2.3}, "stiff_vibrations_per_cm": [3648], "bonded_neighbours_Å": {"O124": "H151 0.97, Al110 1.81, Al103 1.91", "O128": "Si155 1.60, Al109 1.85, Al100 2.11", "H151": "O124 0.97", "Si155": "O128 1.60, O166 1.64, O174 1.64, O182 1.64"}, "bader_charges_e": {"O124": -1.49, "O128": -1.69, "H151": 0.61, "Si155": 3.32}, "gap_eV": {"r²SCAN+rVV10": 4.93, "HSE06-D3(BJ)": 5.46}, "band_edges_from_the_vacuum_eV": {"r²SCAN+rVV10": {"highest_filled": -5.27, "lowest_empty": -0.34}, "HSE06-D3(BJ)": {"highest_filled": -6.03, "lowest_empty": -0.57}}, "dipole_e_Å": 1.07}, {"state": "the leaving gas", "is": "a molecule of C₂H₆O", "lengths_Å": {"H144–O158": 0.96}, "stiff_vibrations_per_cm": [1437, 1518, 2970, 2995, 3829], "bonded_neighbours_Å": {"H144": "O158 0.96", "O158": "H144 0.96, C157 1.43"}, "bader_charges_e": {"H144": 0.56, "O158": -1.11}, "homo_lumo_gap_eV": {"r²SCAN+rVV10": 6.35, "HSE06-D3(BJ)": 6.97}}]}, "structures": {"about": "Positions in Å of the reacting groups and the atoms that hold them, with the vacuum along +z. The slab is periodic in its plane, so two bonded atoms may be printed a cell apart. The minima and saddles are r²SCAN+rVV10's.", "the path's start": "Al100 1.80 5.18 11.38; Al103 5.39 8.30 11.39; Al109 3.57 3.13 11.71; Al110 2.67 7.79 11.73; O124 4.22 7.32 12.57; O128 3.18 4.65 12.62; H144 4.38 7.58 13.48; H151 3.93 5.26 12.64; Si155 1.60 3.00 16.30; C156 3.46 5.74 17.23; C157 3.58 4.28 17.61; O158 2.31 3.61 17.62; H159 2.79 6.26 17.91; H160 3.08 5.84 16.21; H161 4.44 6.22 17.28; H162 3.99 4.17 18.62; H163 4.26 3.77 16.92; C164 -1.02 0.12 16.53; C165 -0.49 1.42 15.96; O166 0.44 2.01 16.88; H167 -1.75 -0.31 15.84; H168 -0.21 -0.60 16.68; H169 -1.50 0.29 17.50; H170 -0.02 1.25 14.99; H171 -1.32 2.12 15.80; C172 3.14 -0.16 15.80; C173 3.62 1.27 15.96; O174 2.69 2.21 15.37; H175 2.14 -0.28 16.21; H176 3.16 -0.45 14.75; H177 3.81 -0.83 16.34; H178 3.75 1.51 17.02; H179 4.57 1.42 15.46; C180 0.00 6.32 15.81; C181 -0.26 4.84 15.69; O182 0.95 4.13 15.32; H183 0.37 6.72 14.86; H184 -0.95 6.83 16.03; H185 0.70 6.54 16.61; H186 -0.65 4.43 16.63; H187 -0.99 4.66 14.90", "saddle 1": "Al100 1.76 5.19 11.37; Al103 5.40 8.29 11.38; Al109 3.58 3.12 11.71; Al110 2.68 7.79 11.73; O124 4.22 7.32 12.59; O128 3.23 4.63 12.77; H144 4.35 7.66 13.47; H151 3.96 5.26 12.64; Si155 3.24 4.56 15.22; C156 4.11 8.08 16.33; C157 4.61 6.65 16.41; O158 3.52 5.74 16.35; H159 3.42 8.29 17.15; H160 3.57 8.26 15.39; H161 4.95 8.77 16.38; H162 5.14 6.49 17.35; H163 5.31 6.46 15.59; C164 1.93 0.91 16.03; C165 1.65 2.39 15.86; O166 2.89 3.08 15.84; H167 0.99 0.34 15.98; H168 2.60 0.55 15.25; H169 2.40 0.71 16.99; H170 1.10 2.57 14.93; H171 1.04 2.75 16.69; C172 6.10 2.35 15.65; C173 5.72 3.80 15.84; O174 4.83 4.24 14.78; H175 5.22 1.71 15.66; H176 6.63 2.21 14.71; H177 6.76 2.04 16.47; H178 5.24 3.95 16.81; H179 6.60 4.44 15.80; C180 0.42 6.94 15.72; C181 0.76 5.47 15.81; O182 1.71 5.11 14.78; H183 -0.01 7.17 14.75; H184 -0.32 7.19 16.50; H185 1.31 7.55 15.88; H186 1.16 5.22 16.79; H187 -0.13 4.86 15.63", "saddle 2": "Al100 1.69 5.21 11.32; Al103 5.43 8.28 11.33; Al109 3.61 3.18 11.75; Al110 2.63 7.78 11.70; O124 4.14 7.08 12.61; O128 3.36 4.74 12.91; H144 4.18 7.33 13.55; H151 3.91 5.90 12.68; Si155 3.35 4.67 14.63; C156 4.81 8.15 16.08; C157 4.98 6.68 15.76; O158 3.73 6.18 15.31; H159 4.09 8.28 16.90; H160 4.41 8.70 15.22; H161 5.76 8.60 16.37; H162 5.32 6.14 16.65; H163 5.75 6.55 14.99; C164 1.89 1.19 16.04; C165 1.69 2.65 15.66; O166 2.95 3.19 15.32; H167 0.93 0.71 16.24; H168 2.40 0.65 15.24; H169 2.51 1.11 16.93; H170 1.00 2.72 14.81; H171 1.25 3.19 16.50; C172 6.00 2.15 15.72; C173 5.62 3.61 15.91; O174 5.03 4.14 14.73; H175 5.11 1.55 15.50; H176 6.70 2.06 14.89; H177 6.47 1.76 16.63; H178 4.94 3.71 16.76; H179 6.52 4.20 16.13; C180 0.65 7.20 15.69; C181 1.06 5.76 15.88; O182 1.66 5.23 14.70; H183 -0.09 7.28 14.88; H184 0.21 7.60 16.60; H185 1.52 7.81 15.42; H186 1.75 5.67 16.73; H187 0.17 5.15 16.11", "the path's end": "Al100 1.75 5.20 11.39; Al103 5.40 8.31 11.40; Al109 3.58 3.11 11.72; Al110 2.70 7.78 11.72; O124 4.24 7.33 12.61; O128 3.18 4.55 12.81; H144 4.63 7.87 14.20; H151 4.49 6.40 12.56; Si155 3.24 4.50 14.41; C156 7.14 8.67 15.85; C157 5.99 7.71 15.63; O158 4.89 8.37 15.02; H159 6.79 9.55 16.40; H160 7.54 8.99 14.89; H161 7.94 8.20 16.42; H162 5.66 7.29 16.60; H163 6.32 6.87 15.00; C164 1.49 1.55 16.40; C165 1.45 2.76 15.51; O166 2.79 3.11 15.14; H167 0.48 1.25 16.68; H168 1.96 0.71 15.88; H169 2.07 1.74 17.31; H170 0.86 2.56 14.61; H171 0.99 3.61 16.03; C172 6.02 2.84 15.91; C173 5.33 4.17 16.15; O174 4.79 4.68 14.92; H175 5.30 2.08 15.60; H176 6.79 2.94 15.14; H177 6.49 2.50 16.83; H178 4.52 4.06 16.88; H179 6.03 4.91 16.51; C180 1.64 7.75 16.00; C181 2.40 6.46 16.16; O182 2.27 5.70 14.95; H183 0.58 7.55 15.80; H184 1.72 8.35 16.91; H185 2.06 8.33 15.17; H186 3.46 6.66 16.34; H187 2.00 5.86 16.99"}, "notes_on_the_results": {"doubts": ["Another proposed path, which might be lower, came to nothing in DFT. It reacted in another way first."]}, "run_times": ["search for the step's paths with the learned potential PET-MAD and D3(BJ) (187 atoms): 18,409 s on 16 vCPUs (AMD EPYC).", "first guesses at the step's saddles with the learned potential PET-MAD and D3(BJ) (187 atoms): 697 s on 16 vCPUs (AMD EPYC).", "searches for saddles and their ends with a learned potential, and not DFT, 3 runs (187 atoms): 62 to 485 s each on one shared H100.", "turning groups about their bonds, with no energies: 3 s on 4 vCPUs (AMD EPYC).", "relaxations with a learned potential, and not DFT, 2 runs (178 to 187 atoms): 55 to 77 s each on one shared H100.", "checks of the proposed structures with the learned potential PET-MAD and D3(BJ), 2 runs (187 atoms): 113 to 2,029 s each on 8 vCPUs (AMD EPYC, Intel Xeon).", "r²SCAN+rVV10 relaxation in our DFT code, with the learned potential PET-MAD choosing the steps, 10 runs (154 to 187 atoms): 34 to 124 s each on 16 vCPUs (AMD EPYC, Intel Xeon).", "r²SCAN+rVV10 single point in our DFT code, with a search for lower electronic states, 16 runs (154 to 187 atoms): 51 to 102 s each on 16 vCPUs (AMD EPYC, Intel Xeon).", "r²SCAN+rVV10 relaxation of a molecule in our DFT code, with the learned potential PET-MAD choosing the steps (33 atoms): 28 s on 16 vCPUs (AMD EPYC).", "r²SCAN+rVV10 single point of a molecule in our DFT code, with a search for lower electronic states (33 atoms): 28 s on 16 vCPUs (AMD EPYC).", "r²SCAN+rVV10 search for saddles and their ends in our DFT code, with the learned potential PET-MAD choosing the steps (187 atoms): 4,231 s on 16 vCPUs (AMD EPYC).", "search for the lowest product with the learned potential PET-MAD and D3(BJ) (187 atoms): 832 s on 16 vCPUs (Intel Xeon).", "r²SCAN+rVV10 relaxation of a molecule in our DFT code, with the learned potential PET-MAD choosing the steps, 2 runs (9 atoms): 20 to 38 s each on 8 vCPUs (AMD EPYC).", "r²SCAN+rVV10 single point of a molecule in our DFT code, with a search for lower electronic states, 2 runs (9 atoms): 29 to 36 s each on 8 vCPUs (AMD EPYC).", "rev-vdW-DF2 single point in our DFT code, with a search for lower electronic states, 2 runs (154 to 178 atoms): 34 to 71 s each on 16 vCPUs (AMD EPYC).", "RPBE single point in our DFT code, with a search for lower electronic states, 2 runs (154 to 178 atoms): 23 to 48 s each on 16 vCPUs (AMD EPYC, Intel Xeon).", "HSE06-D3(BJ) single point in our DFT code, with a search for lower electronic states, 2 runs (154 to 178 atoms): 14 to 17 s each on one H200.", "ωB97M-V single point in our DFT code, with a search for lower electronic states, 2 runs (154 to 178 atoms): 26 to 31 s each on one H200.", "rev-vdW-DF2 single point of a molecule in our DFT code, with a search for lower electronic states (33 atoms): 34 s on 16 vCPUs (AMD EPYC).", "RPBE single point of a molecule in our DFT code, with a search for lower electronic states (33 atoms): 18 s on 16 vCPUs (AMD EPYC).", "HSE06-D3(BJ) single point of a molecule in our DFT code, with a search for lower electronic states (33 atoms): 10 s on one H200.", "ωB97M-V single point of a molecule in our DFT code, with a search for lower electronic states (33 atoms): 16 s on one H200.", "rev-vdW-DF2 single point of a molecule in our DFT code, with a search for lower electronic states (9 atoms): 30 s on 8 vCPUs (AMD EPYC).", "RPBE single point of a molecule in our DFT code, with a search for lower electronic states (9 atoms): 21 s on 8 vCPUs (AMD EPYC).", "HSE06-D3(BJ) single point of a molecule in our DFT code, with a search for lower electronic states (9 atoms): 35 s on 8 vCPUs (AMD EPYC).", "ωB97M-V single point of a molecule in our DFT code, with a search for lower electronic states (9 atoms): 85 s on 8 vCPUs (AMD EPYC).", "rev-vdW-DF2 single points on 5 structures in our DFT code, with a search for lower electronic states (187 atoms): 336 s on 16 vCPUs (Intel Xeon).", "RPBE single points on 5 structures in our DFT code, with a search for lower electronic states (187 atoms): 256 s on 16 vCPUs (AMD EPYC).", "HSE06-D3(BJ) single points on 5 structures in our DFT code, with a search for lower electronic states (187 atoms): 94 s on one H200.", "ωB97M-V single points on 5 structures in our DFT code, with a search for lower electronic states (187 atoms): 128 s on one H200.", "r²SCAN+rVV10 force constants by finite differences in our DFT code, 7 runs (33 to 187 atoms): 310 to 1,086 s each on 16 vCPUs (AMD EPYC).", "r²SCAN+rVV10 force constants by finite differences in our DFT code (9 atoms): 181 s on 8 vCPUs (AMD EPYC)."]}